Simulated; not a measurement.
{"formula": "CaYRh4Ge4", "space_group": "P4/mmm", "property": "relaxed structure and formation energy", "method": {"name": "r²SCAN", "program": "dft", "known_error": "On alloys and other crystals with few anions or none in our tests, it missed measured formation enthalpies by 0.05 eV per atom and volumes by 1.5% on average. Its competing phases and elements may have used any of our builds. Put on one zero, their energies agreed within 0.13 meV per atom in nine of ten, but about one magnetic run in fifty ended in another state."}, "notes": ["A learned potential took the relaxation's first steps, and DFT finished it. No distortion of lower symmetry was looked for, except any that an order of spins or orbitals brings, so the crystal may be unstable against one.", "The hull is built from a list of measured and predicted phases of these elements, in the same method. Most of those were relaxed by a learned potential and then loosely by DFT, which in a few left the potential's cell as it was.", "In our tests the cohesive energies of 22 transition metals missed by 0.4 eV per atom on average, and a compound carries its elements' errors in proportion.", "The states at the Fermi level are averaged over about 0.1 eV.", "A label such as Ge1 counts that element's sites, in the structure's order.", "The formation energy is relative to fcc Ca, hcp Y (ferromagnetic in r²SCAN, unlike the real metal; the moments lower that metal by about 40 meV per Y atom), fcc Rh and diamond Ge.", "Our list of phases has no other structure of this formula, so none was compared."], "values": {"formation_energy_eV_per_atom": -0.908, "energy_above_hull_meV_per_atom": 3, "cohesive_energy_eV_per_atom": 5.26, "band_gap_eV": 0.0, "states_at_fermi_level_per_eV_per_atom": 0.4, "unenhanced_sommerfeld_coefficient_mJ_per_K2_per_mol_of_atoms": 0.95, "density_g_per_cm3": 7.83, "volume_Å3_per_atom": 17.63, "magnetic_order": "none", "dimensions_of_bonding": 3, "is_polar": false, "nearest_neighbours_Å": {"Rh–Ge": 2.43, "Y–Ge": 3.18, "Ca–Ge": 3.2}, "neighbours": {"Ca": "8 Ge at 3.20 Å and 8 Rh at 3.33 Å", "Y": "8 Ge at 3.18 Å and 8 Rh at 3.28 Å", "Rh": "4 Ge (2 at 2.43 and 2 at 2.45 Å), 4 Rh at 2.92 Å, 2 Y at 3.28 Å and 2 Ca at 3.33 Å", "Ge1": "4 Rh at 2.43 Å, 1 Ge at 2.53 Å and 4 Y at 3.18 Å", "Ge2": "4 Rh at 2.45 Å, 1 Ge at 2.61 Å and 4 Ca at 3.20 Å"}, "lowest_mixture_of_other_formulas": [{"formula": "CaRh2Ge2", "space_group": "I4/mmm", "share_of_atoms": 0.5, "formation_energy_eV_per_atom": -0.867, "structure_is_from": "the Materials Project"}, {"formula": "YRh2Ge2", "space_group": "I4/mmm", "share_of_atoms": 0.5, "formation_energy_eV_per_atom": -0.955, "structure_is_from": "the Materials Project"}], "energy_above_that_mixture_meV_per_atom": 3}, "structure": {"cell": {"a": 4.128, "c": 10.344}, "sites": [["Ca", "1a", 0, 0, 0], ["Y", "1d", 0.5, 0.5, 0.5], ["Rh", "4i", 0, 0.5, 0.2532], ["Ge", "2g", 0, 0, 0.3775], ["Ge", "2h", 0.5, 0.5, 0.1261]], "relaxed_in": "r²SCAN", "before_relaxation": {"source": "a calculated one, made by putting other elements into a structure from the Materials Project or the Crystallography Open Database and relaxing it with the learned potential PET-OMat", "space_group": "P4/mmm", "cell": {"a": 4.163, "c": 10.413}, "sites": [["Ca", "1a", 0, 0, 0], ["Y", "1d", 0.5, 0.5, 0.5], ["Rh", "4i", 0, 0.5, 0.2533], ["Ge", "2g", 0, 0, 0.378], ["Ge", "2h", 0.5, 0.5, 0.1258]]}}, "notes_on_the_results": {"notes": ["No lower state came from starting with parallel spins."]}, "run_times": {"relaxation_and_ground_state": ["The learned potential PET-MAD, first guess at the structure, which DFT may not use (10 atoms): 9 s on 4 vCPUs (AMD EPYC).", "r²SCAN single point, 5 runs (10 atoms): from 10 s (196 k-points, light settings) to 17 s (486 k-points) on 4 vCPUs (AMD EPYC), summing to 69 s.", "r²SCAN relaxation (10 atoms, 256 k-points, 5 steps): 8 s on 16 vCPUs (AMD EPYC).", "r²SCAN single point with band energies (10 atoms, 256 k-points, bands at 126 k-points): 10 s on 16 vCPUs (AMD EPYC).", "Together these used 10 vCPU-minutes."]}}